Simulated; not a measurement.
{"formula": "Ca3Co2Te2O12", "space_group": "P1", "property": "magnetic ordering temperature, exchange couplings and magnons", "method": {"name": "r²SCAN linear response, with a classical Monte Carlo", "program": "The DFT code and UppASD 6.0.2", "known_error": "On insulators it came within a fifth of the measured ordering temperature for 10 of 16 in our first test, but within a quarter for only 3 of 11 in a second, where it gave 0.5 to 5 times the measured one."}, "notes": ["These values belong to the calculated collinear order, which may well not be the real one, and another order would have others.", "The spins are turned slightly, with all the electrons free to relax, and the energy is mapped on E = −Σ J e·e over pairs of unit vectors, so a positive J favours parallel spins.", "The magnons are from linear spin-wave theory without anisotropy.", "The response is on a k-mesh of 54 points, with 392 empty bands and a smearing of 0.05 eV.", "The response leaves out the U with which the crystal was relaxed.", "The Curie–Weiss temperature is much rougher than an ordering temperature, and can have the wrong sign where couplings compete.", "A coupling's neighbours are the number of such pairs that an atom of its first site has, on average.", "With the same couplings, quantum spins S would have mean-field and Curie–Weiss temperatures (S + 1)/S times as large as these classical ones.", "An element's sites are numbered as they come in the structure.", "The values leave out spin–orbit coupling.", "The remaining notes are on the crystal's structure and ground state.", "In our tests on oxides, the gap in r²SCAN with a U missed measured ones by 0.5 eV on average, and was about as often too wide as too narrow.", "r²SCAN+U can choose the wrong magnetic order, or give one to a crystal that really has none."], "values": {"neel_temperature_K": 125, "mean_field_temperature_K": 174, "curie_weiss_temperature_K": -187, "model_keeps_the_order": true, "magnon_bandwidth_meV": 27, "fastest_magnon_speed_km_per_s": 14, "slowest_magnon_speed_km_per_s": 8.5, "mean_spins_with_what_they_induce_μB": {"Co1": 3.91, "Co2": 3.9}, "chief_couplings": [{"pair": "Co1–Co2", "distance_Å": 5.19, "neighbours": 1, "spins": "opposed", "J_meV": -8.2}, {"pair": "Co1–Co2", "distance_Å": 5.31, "neighbours": 1, "spins": "opposed", "J_meV": -3.5}, {"pair": "Co1–Co2", "distance_Å": 5.31, "neighbours": 1, "spins": "parallel", "J_meV": 0.2}, {"pair": "Co1–Co2", "distance_Å": 5.49, "neighbours": 1, "spins": "opposed", "J_meV": -3.5}, {"pair": "Co1–Co2", "distance_Å": 5.54, "neighbours": 1, "spins": "opposed", "J_meV": -8.9}, {"pair": "Co1–Co1", "distance_Å": 5.34, "neighbours": 2, "spins": "opposed", "J_meV": -5.8}, {"pair": "Co2–Co2", "distance_Å": 5.43, "neighbours": 2, "spins": "opposed", "J_meV": -11.8}]}, "structure": {"cell": {"a": 5.344, "b": 5.434, "c": 7.742, "alpha": 90.49, "beta": 90.75, "gamma": 92.08}, "sites": [["Ca", "1a", 0, 0, 0], ["Ca", "1a", 0.0143, 0.9097, 0.4969], ["Ca", "1a", 0.4925, 0.4024, 0.4992], ["Co", "1a", 0.511, 0.9481, 0.7592], ["Co", "1a", 1.0006, 0.4518, 0.2353], ["Te", "1a", 0.0101, 0.4568, 0.7534], ["Te", "1a", 0.5072, 0.9412, 0.2426], ["O", "1a", 0.092, 0.432, 0.9894], ["O", "1a", 0.2102, 0.1762, 0.7024], ["O", "1a", 0.2288, 0.1493, 0.2871], ["O", "1a", 0.2912, 0.6621, 0.301], ["O", "1a", 0.2983, 0.6718, 0.6949], ["O", "1a", 0.422, 0.9272, 0.0058], ["O", "1a", 0.5858, 0.9729, 0.4866], ["O", "1a", 0.7213, 0.2338, 0.7829], ["O", "1a", 0.7262, 0.2359, 0.2104], ["O", "1a", 0.8064, 0.7634, 0.2171], ["O", "1a", 0.8291, 0.7509, 0.7801], ["O", "1a", 0.9244, 0.4675, 0.5092]], "relaxed_in": "r²SCAN+U (U = 2.3 eV on Co)", "starting_structure": "a calculated one from the Alexandria database"}, "ground_state": {"method": "r²SCAN+U", "program": "dft", "energy_above_hull_meV_per_atom": 97, "magnetic_order": "antiferromagnetic", "kind_of_order_is_decided_in_this_method": false}, "notes_on_the_results": {"notes": ["In this calculation it is an insulator. The moments on O4 (0.10 μB), O5 (0.14 μB), O8 (0.18 μB) and O9 (0.22 μB) count as induced, and not as spins.", "All of one atom's couplings add up to: Co1 +39.9, Co2 +48.9 meV. In such a sum each counts as positive where it favours this order. The model fades them out between 7 and 14 Å, and each sum is of the faded ones, though the chief couplings are given whole. In the model, parallel spins lie 46 meV per spin above this order, with the structure held.", "In the model this order is stable against every small turn, so no spiral, canting or other order lies lower."]}, "run_times": {"this_property": ["r²SCAN single point (38 atoms, 36 k-points, spin-polarised, light settings): 54 s on 16 vCPUs (AMD EPYC).", "r²SCAN single point with exchange couplings (38 atoms, 54 k-points, spin-polarised): 18 min on 32 vCPUs (AMD EPYC).", "UppASD, classical Heisenberg Monte Carlo temperature scan with the model's ground state and spin waves (4 spins and 174 couplings per cell, supercells of some thousands of spins): 31 s on 16 vCPUs (AMD EPYC).", "Together these used 10 vCPU-hours."]}}